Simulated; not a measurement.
{"formula": "CaYbAsBr", "space_group": "R3m", "property": "Bader charges", "method": {"name": "r²SCAN+rVV10, with Bader's analysis of the density", "program": "our DFT code", "known_error": "In our tests on over 100 crystals, our DFT code's and VASP's mean charges of an element differed by 0.01 e in the median, and by about 0.3 e at most, in perchlorates, where our DFT code's match a calculation with all the electrons."}, "notes": ["A Bader charge is not an oxidation state: in a salt it's usually smaller, and in an alloy it also counts how the atoms share the space.", "Our own script averages the atoms' charges, and gives any maximum of the density on a bond between two like atoms of a non-metal or metalloid to those atoms.", "Electrons between the atoms, as in an electride, count as an atom's unless the density has a maximum there.", "The values leave out spin–orbit coupling.", "The remaining notes are on the crystal's structure and ground state.", "r²SCAN binds trivalent Yb too weakly, by about 0.6 eV for each Yb atom beyond its usual error, and divalent YbCl₂ by 0.4, in our tests against measurement."], "caution": "The crystal's structure or ground state is in some doubt; see the notes after the results.", "values": {"mean_charges_e": {"Ca": 1.44, "Yb": 1.44, "As": -1.97, "Br": -0.9}, "mean_basin_volumes_Å3": {"Ca": 14.5, "Yb": 17.8, "As": 38.1, "Br": 36.8}}, "structure": {"cell": {"a": 4.239, "c": 20.674}, "sites": [["Ca", "3a", 0, 0, 0], ["Yb", "3a", 0, 0, 0.4764], ["As", "3a", 0, 0, 0.7396], ["Br", "3a", 0, 0, 0.237]], "relaxed_in": "r²SCAN+rVV10", "starting_structure": "a calculated one from the Open Quantum Materials Database"}, "ground_state": {"method": "r²SCAN+rVV10", "program": "our DFT code", "energy_above_hull_meV_per_atom": 29, "magnetic_order": "none"}, "notes_on_the_results": {"notes": ["The remaining notes are on the crystal's structure and ground state.", "r²SCAN puts ytterbium's filled 4f states too high, which often closes a gap. In that functional the crystal's electrons nearly fill whole bands, so the real one may well be a semiconductor.", "Spin–orbit coupling takes the ground state's density of states at the Fermi level from 0.37 to 0.64 per eV per atom. So large a change may come from a sharp peak, and is then unreliable."]}, "run_times": {"this_property": ["Our DFT code, r²SCAN+rVV10 single point with Bader charges (4 atoms, 2,048 k-points): 76 s on 4 vCPUs (Intel Xeon)."]}}